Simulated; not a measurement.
{"formula": "VSb3(PO4)4", "space_group": "Pm", "property": "band gap and magnetic moments under pressure", "method": {"name": "r²SCAN+U (U = 1 eV on V), from cells of slightly less and more volume with the shape and atoms relaxed, at 0 K", "program": "dft", "known_error": "In our tests of r²SCAN on nine mostly stiff crystals without moments, the gap's dE/d ln V was on average 1.0 eV from the measured one and its dE/dP 7 meV per GPa, though a soft crystal's error per GPa can be many times that, and those tests say nothing of a magnet's slopes."}, "notes": ["The slopes leave out spin–orbit coupling, which can change them.", "The remaining notes are on the crystal's structure and ground state.", "In our tests on oxides, the gap in r²SCAN with a U missed measured ones by 0.5 eV on average, and was about as often too wide as too narrow.", "r²SCAN+U can choose the wrong magnetic order, or give one to a crystal that really has none."], "caution": "Some of these results are doubtful; see the notes after them.", "values": {"gap_slope_with_pressure_meV_per_GPa": null, "gap_slope_with_log_volume_eV": null, "least_direct_gap_slope_with_log_volume_eV": null, "log_moment_slope_with_log_volume": 0.12, "hydrostatic_bulk_modulus_GPa": 37.0}, "structure": {"cell": {"a": 4.961, "b": 6.55, "c": 9.985, "beta": 97.23}, "sites": [["V", "1a", 0.0078, 0, -0.0017], ["Sb", "1a", 0.1027, 0, 0.4416], ["Sb", "1b", 0.5939, 0.5, 0.1039], ["Sb", "1b", 0.694, 0.5, 0.589], ["P", "1a", 0.6165, 0, 0.175], ["P", "1a", 0.6987, 0, 0.6795], ["P", "1b", 0.036, 0.5, 0.8961], ["P", "1b", 0.0942, 0.5, 0.3695], ["O", "1a", 0.3094, 0, 0.1524], ["O", "1a", 0.7128, 0, 0.3265], ["O", "1a", 0.7849, 0, 0.8316], ["O", "1a", 0.9724, 0, 0.6179], ["O", "1b", 0.026, 0.5, 0.7411], ["O", "1b", 0.3995, 0.5, 0.3775], ["O", "1b", 0.7324, 0.5, 0.9256], ["O", "1b", 0.9753, 0.5, 0.2212], ["O", "2c", 0.1754, 0.3045, 0.9567], ["O", "2c", 0.5328, 0.1888, 0.6318], ["O", "2c", 0.7464, 0.1775, 0.1012], ["O", "2c", 0.9817, 0.3197, 0.4494]], "relaxed_in": "r²SCAN+U (U = 1 eV on V)", "starting_structure": "a calculated one from the Alexandria database"}, "ground_state": {"method": "r²SCAN+U", "program": "dft", "energy_above_hull_meV_per_atom": 88, "band_gap_eV": 1.39, "band_gap_with_spin_orbit_eV": 1.38, "magnetic_order": "ferromagnetic", "kind_of_order_is_decided_in_this_method": false}, "notes_on_the_results": {"notes": ["With 2% less and more volume (steps of 0.02 in ln V), and the shape and atoms relaxed, in the same magnetic order, the pressure changes by +0.76 and −0.73 GPa, which is a bulk modulus of 37.0 GPa. Each 1% of volume changes a by 0.59%, b by 0.10% and c by 0.37%, and the angles too.", "The r²SCAN+U gap changes by −105 meV when squeezed and by +88 meV when stretched. Those make no single slope. The squeezed side alone gives a dE/d ln V of 5.25 eV and the stretched side 4.39, and neither counts as a result.", "The least direct gap changes by −104 meV when squeezed and by +84 meV when stretched. Those make no single slope. The squeezed side alone gives a dE/d ln V of 5.22 eV and the stretched side 4.20, and neither counts as a result.", "The integral of the spin density's size, which is 0.09 μB per atom, changes by −0.34% when squeezed and by +0.13% when stretched, so d ln m/d ln V is 0.12. The net moment doesn't change.", "A small strain leads to a lower energy, so the structure may be unstable, and these results are for it with its symmetry kept.", "The remaining notes are on the crystal's structure and ground state.", "The magnetic order is undecided, since the lowest states are too close to rank with confidence."]}, "run_times": {"this_property": ["r²SCAN+U relaxation in a fixed cell, 9 runs (24 atoms, 120 k-points, spin-polarised): from 64 s (5 steps) to 3.6 min (8 steps) on 16 vCPUs (AMD EPYC), summing to 21 min.", "r²SCAN+U single point with band energies, 3 runs (24 atoms, 120 k-points, spin-polarised): from 40 s to 47 s (both of those: bands at 50 k-points) on 16 vCPUs, summing to 2.2 min.", "Together these used 6.1 vCPU-hours."]}}